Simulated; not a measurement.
{"title": "Dissociative adsorption, on bare monoclinic ZrO₂(-111): BCl₃ dissociates at its bond to Cl", "sort": "dissociative adsorption", "process": "Steps of this sort occur in chemical vapour and atomic layer deposition. These molecules and this surface are one of many combinations that were calculated for comparison, and need not be a working process.", "equation": "BCl₃ → BCl₂* + Cl*", "notation": "A star marks what is bound to the surface.", "surface": "bare monoclinic ZrO₂(-111)", "molecules": ["BCl₃, boron trichloride"], "series": [{"series": "on several surfaces: BCl₃ dissociates at its bond to Cl", "what_changes": "the surface", "here": "bare monoclinic ZrO₂(-111)"}, {"series": "on bare monoclinic ZrO₂(-111): MCl₃ dissociates at its bond to Cl", "what_changes": "the central atom M", "here": "B"}], "method": {"slab": "The slab was cut from the bulk crystal, with 3 trilayers, of which the lowest is held. Its back is bare and relaxed. The cell has r²SCAN+rVV10's own lattice constants. For this record DFT relaxed all but the 36 held atoms of the slab's 108 (Zr₃₆O₇₂), in a periodic cell of 11.97 by 12.18 Å at 114° (1.33 nm²) that is 25 Å high. Any DFT that went into making the slab beforehand, as for its lattice constants, was done in our DFT code, another plane-wave PAW code.", "dft": "Plane-wave PAW DFT in VASP 6.6.1, with a cutoff of 500 eV, the Γ point alone, Gaussian smearing of 0.01 eV and a dipole correction. Each gas is one molecule in a box, at the same cutoff. The PAW datasets are VASP's B_GW, Cl_h, O_GW_new and Zr_sv_GW, whose projectors are applied in real space on slabs. Structures were converged on r²SCAN+rVV10's own forces, to 0.03 eV/Å unless a doubt says otherwise, by our optimiser, in which a learned potential only chooses the next point. Each energy is then a single point from a fresh start, with its total moment held at a whole number. Where a closed shell on a slab had orbitals that polarise easily, or a narrow gap, a start with opposed moments was tried too, and a triplet if that won, if the gap was narrow or, in r²SCAN+rVV10, if one atom had filled and empty levels close together. A molecule with a small gap was tried at other total moments. Other methods began from r²SCAN+rVV10's moments, and on a slab kept an open shell's total. The lowest state is given, and that search can miss a lower one. The values in HSE06-D3(BJ), rev-vdW-DF2 and RPBE are such single points on r²SCAN+rVV10's structures, and not those methods' own minima or saddles. RPBE has no dispersion term, so can put a state that dispersion binds, as it does a large adsorbed molecule, far too high. Short launches in RPBE start each run, seed its spins, and print the charges of r²SCAN+rVV10's orbitals, which they then hold still. Their energies and forces, of which VASP can warn, aren't used.", "search": "Paths were searched with the potential PET-MAD (PET-MAD-S 1.6, learned from r²SCAN without spin), with D3(BJ) added. From 16 choices of reacting atoms it relaxed 199 poses with the bonds half made, tried to climb from 15 of them to saddles, and drove the bonds from 20 other starts, and found 19 paths, repeats included. The choices were of these sorts: with the molecule's B brought to an O atom bonded to two Zr, and its Cl to a Zr atom bonded to six O, across the bond between those; with the molecule's B brought to an O atom bonded to two Zr, and its Cl to a Zr atom bonded to six O; with the molecule's B brought to an O atom bonded to three Zr, and its Cl to a Zr atom bonded to six O, across the bond between those; with the molecule's B brought to an O atom bonded to three Zr, and its Cl to a Zr atom bonded to six O; with the molecule's B brought to an O atom bonded to four Zr, and its Cl to a Zr atom bonded to six O; with the molecule's B brought to an O atom bonded to four Zr, and its Cl to a Zr atom bonded to six O, across the bond between those. A second learned potential made 135 further searches for saddles and relaxed 200 poses of the adsorbed gas. 4 of the lowest paths were then tried in DFT. The record gives one that runs downhill from the gas if there is one, and otherwise the lowest, preferring those without side reactions. Each saddle has a negative curvature in DFT, and was followed down on both sides. A lower path, or another reaction altogether, may exist. Any barrier between the gas and the path's start wasn't searched for in DFT.", "zero_point_terms": "They are harmonic, from the vibrations of 12 atoms at and around the reacting bonds, with all the others held. Each is for r²SCAN+rVV10's own states, and needn't suit a method whose value is between others. DFT's are from central differences of 0.03 Å, which soften the turning of an X–H, so that a free H₂'s or HF's reads up to about 200i cm⁻¹. "}, "known_errors": ["This sort of step missed our check against measurements. Against 2 measured activation energies of water's and methanol's sticking on Si(001), with zero-point terms added, r²SCAN+rVV10 was off by 0.45 eV on average (123% of their mean size), and too low in each. On the same structures the error was 0.27 eV (74%) in HSE06-D3(BJ), 0.33 eV (92%) in rev-vdW-DF2, 0.15 eV (40%) in RPBE. An apparent activation energy of sticking is only a rough measure of the saddle's energy from the gas. No precursor was checked. These checks, and any counts of repeated searches, are from calculations in our DFT code, another code. On our DFT code's structures for 81 cases, VASP's barriers and energies differed from that code's by a mean 0.016 eV in r²SCAN+rVV10 (1.4% of their mean size), by 0.009 eV or less in HSE06-D3(BJ) and RPBE (under 1%), and by 0.031 eV in rev-vdW-DF2 (3%). In the 38 quickest of 64 cases that were repeated whole, r²SCAN+rVV10's values differed by a median 0.013 eV (1%). But three of those searches ended with another path or site, and had values up to fourfold, or 1.5 eV, apart.", "In 97 random steps of this kind, searched with one potential, a second search with twice the tries found a path more than 0.1 eV lower, or one with no barrier, in 16, where barriers averaged 0.9 eV. Three slower ones hadn't ended, and neither search can find a mechanism that wasn't among its routes.", "In our DFT code, a finer k-mesh moved barriers and reaction energies by under 0.01 eV on average (under 1%), and by 0.17 eV at most.", "Energies are electronic ones, extrapolated to no smearing, with no zero-point, thermal or entropy terms and no spin–orbit coupling. They hold for this slab and coverage, and the slab's size wasn't varied for this case."], "reacting_bonds": {"site_and_mechanism": "with the molecule's B brought to an O atom bonded to two Zr, and its Cl to a Zr atom bonded to six O, across the bond between those", "bonds_to_form": ["B109–O107", "Cl110–Zr97"], "bonds_to_break": ["B109–Cl110"], "bonds_free_to_break_or_stay": ["O107–Zr97"]}, "outcome": "One saddle was found on the path.", "values": [{"quantity": "barrier"}, {"quantity": "saddle's energy from the gas", "definition": "The energy of the saddle less that of the reactants apart. It's negative where the saddle lies below the gas's level.", "eV": {"r²SCAN+rVV10": -2.67, "HSE06-D3(BJ)": -2.87, "rev-vdW-DF2": -2.37, "RPBE": -1.16}, "agreement": "The slab's 3 methods with dispersion agree on the sign, and span 0.50 eV, or 19% of r²SCAN+rVV10's value. RPBE, without dispersion, has the same sign as r²SCAN+rVV10.", "zero_point_term_to_add_eV": {"r²SCAN+rVV10": 0.04}}, {"quantity": "reverse barrier"}, {"quantity": "adsorption energy", "definition": "The energy of the path's start less that of the reactants apart. It's negative where the gas binds. In that state O107–B109 formed already, though none of the step's bonds has parted. Places near the reacting sites were searched, and DFT also began from the lowest pose of a separate search over the whole face.", "eV": {"r²SCAN+rVV10": -2.85, "HSE06-D3(BJ)": -3.07, "rev-vdW-DF2": -2.57, "RPBE": -1.31}, "agreement": "The slab's 3 methods with dispersion agree on the sign, and span 0.50 eV, or 18% of r²SCAN+rVV10's value. RPBE, without dispersion, has the same sign as r²SCAN+rVV10.", "zero_point_term_to_add_eV": {"r²SCAN+rVV10": 0.05}}, {"quantity": "reaction energy", "definition": "The energy of the path's end less that of the reactants apart. It's negative where the step releases energy. The product is the minimum in which this path ends, and may not be the lowest.", "eV": {"r²SCAN+rVV10": -2.69, "HSE06-D3(BJ)": -2.88, "rev-vdW-DF2": -2.38, "RPBE": -1.19}, "agreement": "The slab's 3 methods with dispersion agree on the sign, and span 0.50 eV, or 19% of r²SCAN+rVV10's value. RPBE, without dispersion, has the same sign as r²SCAN+rVV10.", "zero_point_term_to_add_eV": {"r²SCAN+rVV10": 0.05}}, {"quantity": "reaction energy to the lowest product found", "definition": "The same equation's energy, to the lowest product of a separate search over sites and conformers, which a learned potential proposed and DFT relaxed. No path to that product was calculated. This case's series take this value. Its route or site, before it relaxed: with the molecule's B brought to an O atom bonded to two Zr, and its Cl to a Zr atom bonded to six O, across the bond between those.", "eV": {"r²SCAN+rVV10": -2.86, "HSE06-D3(BJ)": -2.99, "rev-vdW-DF2": -2.54, "RPBE": -1.28}, "agreement": "The slab's 3 methods with dispersion agree on the sign, and span 0.45 eV, or 16% of r²SCAN+rVV10's value. RPBE, without dispersion, has the same sign as r²SCAN+rVV10."}], "notes": ["HSE06-D3(BJ)'s exact exchange is on VASP's coarser grid (PRECFOCK = Fast). "], "states": {"about": "All of these are r²SCAN+rVV10's, unless a key names another method. An atom's number is its place in the cell, and a bonded neighbour is any atom within about 1.3 times the sum of the covalent radii, which at a saddle can be a mere contact. Energies count from the surface before the step, with any arriving gas far away. An imaginary wavenumber is from DFT's curvature along a direction that the optimiser's model gave, so its size is roughly a lower limit. Stiff vibrations are the harmonic ones above 1300 cm⁻¹, of the atoms around the reacting bonds alone. A slab's gap and edges are those of the whole thin slab at its k-points, surface states and underside included, so they aren't the material's own. Where a molecule has no bound empty level, its LUMO is a state of its box. The dipole is the whole cell's, and is positive where its positive end is on top. Bader's charges are from VASP's smooth valence density, in basins that critic2 found, and in tests lay up to 0.23 e from those of our DFT code (about 6% of Si's, and 10% of H's). ", "in_order": [{"state": "the surface before the step", "is": "a minimum", "lengths_Å": {"O107–Zr97": 1.98}, "bonded_neighbours_Å": {"O107": "Zr83 1.98, Zr97 1.98"}, "bader_charges_e": {"Zr97": 2.64, "O107": -1.21}, "gap_eV": {"r²SCAN+rVV10": 4.16, "HSE06-D3(BJ)": 5.25}, "band_edges_from_the_vacuum_eV": {"r²SCAN+rVV10": {"highest_filled": -6.88, "lowest_empty": -2.72}, "HSE06-D3(BJ)": {"highest_filled": -7.57, "lowest_empty": -2.32}}, "dipole_e_Å": 0.0}, {"state": "the arriving gas", "is": "a molecule of BCl₃", "lengths_Å": {"B109–Cl110": 1.74}, "bonded_neighbours_Å": {"B109": "Cl110 1.74, Cl111 1.74, Cl112 1.74", "Cl110": "B109 1.74"}, "bader_charges_e": {"B109": 2.09, "Cl110": -0.69}, "homo_lumo_gap_eV": {"r²SCAN+rVV10": 5.67, "HSE06-D3(BJ)": 6.54}}, {"state": "the path's start", "is": "a minimum", "energy_eV": -2.85, "lengths_Å": {"B109–O107": 1.37, "Cl110–Zr97": 2.7, "B109–Cl110": 1.95, "O107–Zr97": 2.21}, "bonded_neighbours_Å": {"O107": "B109 1.37, Zr83 2.12, Zr97 2.21", "B109": "O107 1.37, Cl112 1.80, Cl110 1.95, Cl111 2.02", "Cl110": "B109 1.95, Zr97 2.70"}, "bader_charges_e": {"Zr97": 2.67, "O107": -1.51, "B109": 2.12, "Cl110": -0.67, "sum over the atoms from the gas": 0.06}, "gap_eV": {"r²SCAN+rVV10": 4.17, "HSE06-D3(BJ)": 5.25}, "dipole_e_Å": -0.51, "other_bonds_since_the_reactants": "Zr89–Cl111 formed"}, {"state": "the saddle", "is": "a saddle", "energy_eV": -2.67, "lengths_Å": {"B109–O107": 1.33, "Cl110–Zr97": 2.51, "B109–Cl110": 2.57, "O107–Zr97": 2.28}, "angles_deg": {"Cl110–B109–O107": 88, "Zr97–O107–B109": 117, "B109–Cl110–Zr97": 75, "O107–Zr97–Cl110": 73}, "stiff_vibrations_per_cm": [1320], "bonded_neighbours_Å": {"O107": "B109 1.33, Zr83 2.14, Zr97 2.28", "B109": "O107 1.33, Cl112 1.76, Cl111 1.86", "Cl110": "Zr97 2.51"}, "bader_charges_e": {"Zr97": 2.66, "O107": -1.53, "B109": 2.17, "Cl110": -0.66, "sum over the atoms from the gas": 0.09}, "gap_eV": {"r²SCAN+rVV10": 4.0, "HSE06-D3(BJ)": 5.01}, "dipole_e_Å": -0.51, "other_bonds_since_the_reactants": "Zr89–Cl111 formed"}, {"state": "the path's end", "is": "a minimum", "energy_eV": -2.69, "lengths_Å": {"B109–O107": 1.32, "Cl110–Zr97": 2.47, "B109–Cl110": 2.97, "O107–Zr97": 2.3}, "stiff_vibrations_per_cm": [1364], "bonded_neighbours_Å": {"O107": "B109 1.32, Zr83 2.16, Zr97 2.30", "B109": "O107 1.32, Cl112 1.75, Cl111 1.83", "Cl110": "Zr97 2.47"}, "bader_charges_e": {"Zr97": 2.66, "O107": -1.53, "B109": 2.19, "Cl110": -0.68, "sum over the atoms from the gas": 0.1}, "gap_eV": {"r²SCAN+rVV10": 3.84, "HSE06-D3(BJ)": 4.84}, "dipole_e_Å": -0.48, "other_bonds_since_the_reactants": "Zr89–Cl111 formed"}]}, "structures": {"about": "Positions in Å of the reacting groups and the atoms that hold them, with the vacuum along +z. The slab is periodic in its plane, so two bonded atoms may be printed a cell apart. The minima and saddles are r²SCAN+rVV10's."}, "run_times": ["search for the step's paths with the learned potential PET-MAD and D3(BJ) (112 atoms): 4,574 s on 16 vCPUs (AMD EPYC).", "first guesses at the step's saddles with the learned potential PET-MAD and D3(BJ) (112 atoms): 381 s on 16 vCPUs (AMD EPYC).", "searches for saddles and their ends with a learned potential, and not DFT, 3 runs (112 atoms): 9 to 161 s each on one shared H100.", "turning groups about their bonds, with no energies: 3 s on 4 vCPUs (AMD EPYC).", "relaxations with a learned potential, and not DFT, 2 runs (112 atoms): 22 to 35 s each on one shared H100.", "checks of the proposed structures with the learned potential PET-MAD and D3(BJ), 2 runs (112 atoms): 18 to 1,729 s each on 8 vCPUs (AMD EPYC, Intel Xeon).", "r²SCAN+rVV10 relaxation in VASP, with the learned potential PET-MAD choosing the steps, 9 runs (108 to 112 atoms): 323 to 883 s each on 32 vCPUs (AMD EPYC, Intel Xeon).", "r²SCAN+rVV10 single point in VASP, after a rough start in RPBE, 12 runs (108 to 112 atoms): 261 to 707 s each on 32 vCPUs (AMD EPYC, Intel Xeon).", "r²SCAN+rVV10 relaxation of a molecule in VASP, with the learned potential PET-MAD choosing the steps (4 atoms): 182 s on 8 vCPUs (AMD EPYC).", "r²SCAN+rVV10 single point of a molecule in VASP, after a rough start in RPBE (4 atoms): 108 s on 8 vCPUs (AMD EPYC).", "r²SCAN+rVV10 search for saddles and their ends in VASP, with the learned potential PET-MAD choosing the steps (112 atoms): 11,072 s on 32 vCPUs (Intel Xeon).", "search for the lowest product with the learned potential PET-MAD and D3(BJ) (112 atoms): 422 s on 16 vCPUs (Intel Xeon).", "rev-vdW-DF2 single point in VASP, after a rough start in RPBE, 5 runs (108 to 112 atoms): 306 to 430 s each on 16 vCPUs (AMD EPYC, Intel Xeon).", "RPBE single point in VASP, after a rough start in RPBE, 5 runs (108 to 112 atoms): 253 to 333 s each on 16 vCPUs (AMD EPYC, Intel Xeon).", "HSE06-D3(BJ) single point in VASP, after a rough start in RPBE, 5 runs (108 to 112 atoms): 624 to 1,595 s each on 32 vCPUs (AMD EPYC, Intel Xeon).", "rev-vdW-DF2 single point of a molecule in VASP, after a rough start in RPBE (4 atoms): 46 s on 8 vCPUs (Intel Xeon).", "RPBE single point of a molecule in VASP, after a rough start in RPBE (4 atoms): 14 s on 8 vCPUs (Intel Xeon).", "HSE06-D3(BJ) single point of a molecule in VASP, after a rough start in RPBE (4 atoms): 34 s on 8 vCPUs (AMD EPYC).", "r²SCAN+rVV10 force constants by finite differences in VASP, 4 runs (108 to 112 atoms): 6,655 to 8,447 s each on 32 vCPUs (AMD EPYC, Intel Xeon).", "r²SCAN+rVV10 force constants by finite differences in VASP (4 atoms): 737 s on 8 vCPUs (AMD EPYC)."]}